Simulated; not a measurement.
{"formula": "YCo2GeN", "space_group": "Cmcm", "property": "relaxed structure and formation energy", "method": {"name": "r²SCAN", "program": "dft", "known_error": "On magnetic metals in our tests, it missed measured formation enthalpies by 0.08 eV per atom and volumes by 2% on average. Its competing phases and elements may have used any of our builds. Put on one zero, their energies agreed within 0.13 meV per atom in nine of ten, but about one magnetic run in fifty ended in another state."}, "notes": ["A learned potential took the relaxation's first steps, and DFT finished it. No distortion of lower symmetry was looked for, except any that an order of spins or orbitals brings, so the crystal may be unstable against one.", "The hull is built from a list of measured and predicted phases of these elements, in the same method. Most of those were relaxed by a learned potential and then loosely by DFT, which in a few left the potential's cell as it was.", "In our tests the cohesive energies of 22 transition metals missed by 0.4 eV per atom on average, and a compound carries its elements' errors in proportion.", "The states at the Fermi level are averaged over about 0.1 eV.", "Our list of phases has no other structure of this formula, so none was compared.", "r²SCAN can give a metal moments that are too large, or that the real one lacks, and can choose the wrong order.", "r²SCAN puts the magnetic metals Cr, Fe and Co too low in energy beside many of their compounds, so this crystal's energy above the hull may be too high."], "caution": "Some of these results are doubtful; see the notes after them.", "structure": {"cell": {"a": 3.544, "b": 10.973, "c": 6.841}, "sites": [["Y", "4c", 0, 0.4599, 0.25], ["Co", "8f", 0, 0.162, 0.0522], ["Ge", "4c", 0, 0.7332, 0.25], ["N", "4a", 0, 0, 0]], "relaxed_in": "r²SCAN", "before_relaxation": {"source": "a calculated one from the Alexandria database", "space_group": "Cmcm", "cell": {"a": 3.584, "b": 11.006, "c": 6.871}, "sites": [["Y", "4c", 0, 0.4603, 0.25], ["Co", "8f", 0, 0.16, 0.0518], ["Ge", "4c", 0, 0.7328, 0.25], ["N", "4a", 0, 0, 0]]}}, "values": {"formation_energy_eV_per_atom": -0.704, "energy_above_hull_meV_per_atom": 121, "cohesive_energy_eV_per_atom": 5.15, "band_gap_eV": 0.0, "states_at_fermi_level_per_eV_per_atom": 0.47, "unenhanced_sommerfeld_coefficient_mJ_per_K2_per_mol_of_atoms": 1.11, "density_g_per_cm3": 7.33, "volume_Å3_per_atom": 13.3, "magnetic_order": "antiferromagnetic", "kind_of_order_is_decided_in_this_method": false, "net_moment_μB_per_formula_unit": 0.0, "dimensions_of_bonding": 3, "is_polar": false, "nearest_neighbours_Å": {"Co–N": 1.81, "Co–Ge": 2.36, "Y–N": 2.5}, "neighbours": {"Y": "4 N at 2.50 Å, 3 Ge (1 at 3.00 and 2 at 3.05 Å), 8 Co (4 at 3.03 and 4 at 3.14 Å) and 4 Y (2 at 3.53 and 2 at 3.54 Å) [2 more Co at 3.54 Å]", "Co": "1 N at 1.81 Å, 3 Ge at 2.36 Å, 3 Co (1 at 2.71 and 2 at 2.72 Å) and 4 Y (2 at 3.03 and 2 at 3.14 Å)", "Ge": "6 Co at 2.36 Å and 3 Y (1 at 3.00 and 2 at 3.05 Å)", "N": "2 Co at 1.81 Å (180° apart) and 4 Y at 2.50 Å [NCo₂Y₄ octahedron]"}, "shortest_distances_of_other_pairs_Å": {"Ge–Ge": 3.54}, "lowest_mixture_of_other_formulas": [{"formula": "CoGe", "space_group": "Pnma", "share_of_atoms": 0.4, "formation_energy_eV_per_atom": -0.104, "structure_is_by_analogy": true}, {"formula": "YN", "space_group": "Fm-3m", "share_of_atoms": 0.4, "formation_energy_eV_per_atom": -1.959, "structure_is_from": "the Materials Project"}, {"formula": "Co", "share_of_atoms": 0.2}], "energy_above_that_mixture_meV_per_atom": 121}, "notes_on_the_results": {"notes": ["Through its 4 N, Y shares edges with 4 Y, and corners with 4 Y (Y–N–Y 180°). That count leaves out Co and Ge.", "The formation energy is relative to hcp Y (ferromagnetic in r²SCAN, unlike the real metal; the moments lower that metal by about 40 meV per Y atom), ferromagnetic fcc Co (lower in r²SCAN than its usual form), diamond Ge and N₂ molecules.", "The magnetic order is undecided, since the lowest states are too close to rank with confidence."]}, "run_times": {"relaxation_and_ground_state": ["The learned potential PET-OMat, first guess at the structure, which DFT may not use (10 atoms): 7 s on 4 vCPUs (Intel Xeon).", "r²SCAN single point, 7 runs (10 atoms): from 14 s (240 k-points, light settings) to 52 s (240 k-points, spin-polarised, light settings) on 4 vCPUs (Intel Xeon), summing to 3.5 min.", "r²SCAN single point, 17 runs (spin-polarised): from 9 s (10 atoms, 240 k-points, light settings) to 64 s (20 atoms, 384 k-points) on 16 vCPUs (Intel Xeon), summing to 7.8 min.", "r²SCAN relaxation, 5 runs (spin-polarised): from 13 s (10 atoms, 288 k-points, 6 steps) to 2.8 min (20 atoms, 384 k-points, 5 steps) on 16 vCPUs, summing to 5.9 min.", "r²SCAN single point (10 atoms, 240 k-points, spin-polarised, light settings): 5.5 min on 4 vCPUs (Intel Xeon).", "r²SCAN single point with band energies (20 atoms, 384 k-points, bands at 188 k-points, spin-polarised): 78 s on 16 vCPUs (AMD EPYC).", "Together these used 4.6 vCPU-hours."]}}